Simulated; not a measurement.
{"material": "amorphous Hf₀.₉Sc₀.₁O₁.₉₅ on monolayer MoS₂", "family": "amorphous insulators on monolayer channels", "design": {"channel": "MoS2", "host": "Hf", "guest": "Sc", "share": 0.1, "nitrogen": 0}, "what": "one periodic stack of amorphous Hf₀.₉Sc₀.₁O₁.₉₅ and monolayer MoS₂, with two interfaces", "formula": "Hf34Mo12Sc4H8O78S24", "method": "A stack is periodic, with one perfect trigonal prismatic sheet of 12 formula units between the two faces of a film of the insulator. The film was melted and quenched alone by the learned potential PET-MAD, with every mass set to 25 u, and four hydrogens on each face, which extra anions balance (two H₂O in an oxide). Restraints kept it within 21 Å, the anions apart, and each hydrogen on an anion near its face. That potential, with D3's dispersion, laid the sheet on the film and set the stack's height. Then r²SCAN+rVV10 relaxed its atoms for up to about eight steps at Γ, and r²SCAN at one other k-point lined up the sheet and the film's middle by the potentials at their atoms. The insulator's edges are medians over 6 cells of the glass alone, which PET-MAD quenched and r²SCAN relaxed. They are from PBE0 with 1/ε∞ of exact exchange, in one snapshot of PET-MAD's zero-point and 300 K vibrations. The sheet is cut from the 2H crystal, as r²SCAN+rVV10 relaxes that. Its edges are the free sheet's in HSE06, each moved as spin–orbit coupling moves r²SCAN's. The code is our DFT code, but for the crystal, the spin–orbit shifts and the glass's ε∞, which are VASP's.", "check_against_measurements": {"summary": "This method failed its check, against 20 barriers for holes by photoemission on MoS₂ and WS₂ of one or more layers. A change of insulator was 1.31 eV off (root mean square), where 0.5 was allowed and predicting no change gives 1.28. The values were 1.0 eV off, and the worst, one each of TiO₂ and ZnO, 2.5 eV. Three changes of channel on silica were 0.95 eV off, against 0.57. Six conduction edges by internal photoemission were from 0.4 eV too low to 1.4 eV too high. These figures are from before hydrogen was tethered to the anions in the melt. The channel's gap, which the barrier for electrons subtracts, is unchecked, as are the density, the permittivity and the bonds.", "properties": {}}, "caveats": ["The barriers rest on the dipoles of the film's faces, which the potential and the assumed amount of hydrogen set, and the standard errors leave that out. The potential feels no long-range field, and nothing keeps a film unpolarised. So a stack's barriers are for the film's middle, between faces whose own can differ by 2 eV. An insulator that is grown on a sheet may meet it quite differently, and its screening of the sheet's gap isn't included.", "A stack has a gap if r²SCAN gives it over 0.3 eV at its one k-point. The others are averaged in, and the mean is unsound if they are the majority.", "By our own rule, a cell is partly crystallised if its cations' strongest Bragg peak is over half a perfect crystal's. Glassy ones have 0.15 to 0.4 of it, and some lie between.", "The hybrid's gaps of these glasses can miss those of real films by about 2 eV either way. Silica's is 9.9 eV against a measured 8.9 (Afanas'ev and Stesmans, 2000).", "The quick quench leaves defects in some films, such as molecules of water, or silicon with under four anions."], "against_photoemission": "This very pair wasn't compared. In the check's HfO₂ on multilayer MoS₂, the barrier for holes is 0.19 eV above the median of 2 series of measurements (whose values span 0.2 eV). This design may miss by another amount.", "this_stack": {"electron_barrier_ev": 2.525, "hole_barrier_ev": 1.45, "r2scan_gap_at_one_k_point_ev": 2.111}, "mean_of_all_stacks": {"electron_barrier_ev": 2.398, "hole_barrier_ev": 1.575, "percent_with_a_gap": 100.0}, "partly_crystallised": false, "strongest_bragg_peak_of_the_cations": 0.305, "closest_pair_across_without_hydrogen": {"atoms": "S–O", "angstrom": 2.96}, "hydrogens_on_no_anion": 0, "oxygens_with_two_or_more_hydrogens": 1, "quench_ps": 13.8, "structure_from_learned_potential": {"lattice_angstrom": [[11.0, 0.0, 0.0], [-5.5, 9.526, 0.0], [0.0, 0.0, 24.592]], "sites_fractional": [["Mo", 0.1596, 0.6695, 0.0598], ["S", 0.8263, 0.335, 0.9973], ["S", 0.8247, 0.3361, 0.1217], ["Mo", 0.3266, 0.0031, 0.06], ["S", 0.9937, 0.6706, 0.9966], ["S", 0.9932, 0.6699, 0.1231], ["Mo", 0.159, 0.1688, 0.0605], ["S", 0.8264, 0.8363, 0.997], ["S", 0.8275, 0.8367, 0.1238], ["Mo", 0.3274, 0.5029, 0.0603], ["S", 0.9916, 0.1683, 0.9976], ["S", 0.9928, 0.1694, 0.1239], ["Mo", 0.4938, 0.8358, 0.0602], ["S", 0.1602, 0.502, 0.997], ["S", 0.1603, 0.5038, 0.123], ["Mo", 0.4934, 0.3354, 0.0599], ["S", 0.1597, 0.0028, 0.9971], ["S", 0.1599, 0.0026, 0.1234], ["Mo", 0.6615, 0.6706, 0.0606], ["S", 0.326, 0.3359, 0.9974], ["S", 0.3272, 0.336, 0.1234], ["Mo", 0.8262, 0.002, 0.0606], ["S", 0.4952, 0.6692, 0.9975], ["S", 0.494, 0.6697, 0.1236], ["Mo", 0.6577, 0.1671, 0.0598], ["S", 0.3271, 0.8368, 0.9971], ["S", 0.3262, 0.8364, 0.1231], ["Mo", 0.8268, 0.5042, 0.0596], ["S", 0.4927, 0.1686, 0.9967], ["S", 0.4927, 0.1689, 0.1232], ["Mo", 0.9928, 0.8364, 0.0602], ["S", 0.6595, 0.5042, 0.9969], ["S", 0.6604, 0.5029, 0.1233], ["Mo", 0.9935, 0.3354, 0.0602], ["S", 0.66, 0.0017, 0.9969], ["S", 0.6595, 0.0027, 0.1234], ["O", 0.799, 0.1068, 0.4218], ["O", 0.7341, 0.7474, 0.7005], ["O", 0.9261, 0.4638, 0.7583], ["Hf", 0.66, 0.0005, 0.7422], ["Sc", 0.4662, 0.6579, 0.8326], ["Hf", 0.9367, 0.9145, 0.6778], ["Hf", 0.0916, 0.0294, 0.3286], ["O", 0.5485, 0.3834, 0.5145], ["O", 0.3598, 0.1605, 0.4682], ["Hf", 0.6973, 0.4697, 0.5937], ["O", 0.9856, 0.7541, 0.656], ["O", 0.8928, 0.6324, 0.4092], ["O", 0.6398, 0.3391, 0.7918], ["Hf", 0.9032, 0.3429, 0.5321], ["O", 0.5107, 0.8097, 0.5316], ["Hf", 0.2159, 0.4585, 0.6164], ["O", 0.9986, 0.8664, 0.75], ["O", 0.5304, 0.2872, 0.6237], ["O", 0.3942, 0.5515, 0.3394], ["O", 0.9682, 0.3638, 0.2342], ["Hf", 0.3409, 0.3395, 0.4957], ["O", 0.6002, 0.2995, 0.3934], ["Sc", 0.9733, 0.146, 0.8164], ["Hf", 0.1967, 0.9843, 0.5063], ["O", 0.5749, 0.8986, 0.6688], ["O", 0.019, 0.8563, 0.4682], ["O", 0.2073, 0.9897, 0.3832], ["Hf", 0.3878, 0.1908, 0.3858], ["O", 0.8564, 0.0078, 0.7345], ["O", 0.1899, 0.2399, 0.4055], ["Hf", 0.3226, 0.7038, 0.4983], ["O", 0.0201, 0.3215, 0.4741], ["O", 0.2948, 0.0721, 0.8151], ["Hf", 0.1014, 0.6859, 0.6152], ["O", 0.6236, 0.5981, 0.5976], ["O", 0.6282, 0.1522, 0.7022], ["Hf", 0.2895, 0.8529, 0.3924], ["O", 0.713, 0.3061, 0.5564], ["O", 0.4405, 0.4485, 0.8087], ["Hf", 0.9282, 0.6362, 0.7303], ["Hf", 0.8266, 0.8014, 0.434], ["Hf", 0.678, 0.4762, 0.4397], ["O", 0.1772, 0.2584, 0.785], ["O", 0.1257, 0.1451, 0.5097], ["Hf", 0.8232, 0.3437, 0.8161], ["Hf", 0.5194, 0.1735, 0.5306], ["Sc", 0.6076, 0.3244, 0.709], ["O", 0.2958, 0.8169, 0.643], ["O", 0.6066, 0.8257, 0.7862], ["O", 0.3544, 0.6659, 0.8889], ["O", 0.8127, 0.9136, 0.612], ["O", 0.0447, 0.1788, 0.3018], ["Hf", 0.9138, 0.2599, 0.3033], ["O", 0.6491, 0.8168, 0.4382], ["Hf", 0.3125, 0.2201, 0.6382], ["Sc", 0.2376, 0.9463, 0.754], ["O", 0.8481, 0.4359, 0.4672], ["Hf", 0.3157, 0.4162, 0.7389], ["O", 0.4536, 0.0397, 0.3659], ["O", 0.4547, 0.4084, 0.4213], ["O", 0.8681, 0.9729, 0.4947], ["O", 0.7976, 0.624, 0.7892], ["O", 0.32, 0.3684, 0.5768], ["Hf", 0.6691, 0.1579, 0.383], ["Hf", 0.0034, 0.5265, 0.3911], ["O", 0.7957, 0.4546, 0.8803], ["O", 0.2014, 0.3165, 0.6731], ["O", 0.0431, 0.8851, 0.2749], ["O", 0.1147, 0.8042, 0.5514], ["Hf", 0.6676, 0.9723, 0.492], ["O", 0.4155, 0.912, 0.7428], ["O", 0.1296, 0.1822, 0.8855], ["O", 0.6524, 0.6727, 0.8557], ["Hf", 0.2357, 0.3615, 0.3334], ["O", 0.3175, 0.1066, 0.569], ["O", 0.3007, 0.2146, 0.317], ["O", 0.4354, 0.3467, 0.7065], ["Hf", 0.9586, 0.089, 0.5688], ["O", 0.1421, 0.7308, 0.7457], ["O", 0.519, 0.0315, 0.5779], ["O", 0.3184, 0.5885, 0.7706], ["Hf", 0.3086, 0.239, 0.8447], ["Hf", 0.6142, 0.7424, 0.6399], ["O", 0.357, 0.5346, 0.4788], ["O", 0.1287, 0.5509, 0.6666], ["O", 0.9392, 0.9692, 0.3847], ["O", 0.1392, 0.6976, 0.3503], ["O", 0.9794, 0.3229, 0.8569], ["O", 0.7731, 0.6392, 0.4985], ["O", 0.5898, 0.0989, 0.4682], ["O", 0.398, 0.6042, 0.6653], ["Hf", 0.6302, 0.48, 0.8458], ["Hf", 0.7894, 0.8102, 0.7928], ["Hf", 0.9667, 0.6577, 0.4952], ["O", 0.8367, 0.352, 0.3551], ["Hf", 0.996, 0.1483, 0.4417], ["Hf", 0.3017, 0.7098, 0.7134], ["O", 0.1185, 0.6248, 0.4588], ["O", 0.2022, 0.5963, 0.5629], ["O", 0.6709, 0.6283, 0.3943], ["Hf", 0.4654, 0.0116, 0.653], ["O", 0.304, 0.8907, 0.475], ["O", 0.3175, 0.0645, 0.6849], ["O", 0.7694, 0.4912, 0.673], ["O", 0.8959, 0.9591, 0.8433], ["O", 0.0845, 0.4047, 0.354], ["O", 0.2332, 0.4276, 0.2475], ["O", 0.027, 0.3006, 0.5877], ["O", 0.7247, 0.1044, 0.3132], ["O", 0.9237, 0.5394, 0.5692], ["O", 0.7756, 0.1479, 0.7993], ["O", 0.4805, 0.3295, 0.8904], ["O", 0.3895, 0.7476, 0.4163], ["O", 0.0833, 0.0688, 0.6284], ["Hf", 0.4839, 0.6219, 0.4099], ["O", 0.8018, 0.1278, 0.5444], ["H", 0.9172, 0.3604, 0.2018], ["H", 0.0502, 0.8017, 0.279], ["H", 0.298, 0.5263, 0.2425], ["H", 0.1405, 0.4086, 0.2332], ["H", 0.8076, 0.4394, 0.9182], ["H", 0.0628, 0.3918, 0.8753], ["H", 0.0873, 0.1078, 0.9119], ["H", 0.3344, 0.723, 0.9124]]}, "structure_after_r2scan": {"lattice_angstrom": [[11.0, 0.0, 0.0], [-5.5, 9.526, 0.0], [0.0, 0.0, 24.592]], "sites_fractional": [["Mo", 0.1576, 0.6738, 0.0594], ["S", 0.8243, 0.3397, 0.9967], ["S", 0.8233, 0.3404, 0.1221], ["Mo", 0.3245, 0.0073, 0.0597], ["S", 0.9913, 0.6748, 0.9959], ["S", 0.9914, 0.674, 0.1232], ["Mo", 0.1577, 0.1741, 0.0598], ["S", 0.8244, 0.8408, 0.9964], ["S", 0.8252, 0.8411, 0.1237], ["Mo", 0.3253, 0.5074, 0.0597], ["S", 0.9903, 0.1734, 0.9966], ["S", 0.9915, 0.174, 0.1236], ["Mo", 0.4912, 0.8398, 0.0597], ["S", 0.1583, 0.5068, 0.996], ["S", 0.1587, 0.508, 0.1229], ["Mo", 0.4913, 0.3403, 0.0594], ["S", 0.1576, 0.0073, 0.9962], ["S", 0.1581, 0.0076, 0.1233], ["Mo", 0.6585, 0.6742, 0.0604], ["S", 0.3245, 0.3406, 0.9963], ["S", 0.3251, 0.3404, 0.1232], ["Mo", 0.8243, 0.0072, 0.0601], ["S", 0.4932, 0.6738, 0.9966], ["S", 0.4911, 0.6737, 0.1236], ["Mo", 0.6561, 0.1721, 0.0596], ["S", 0.3248, 0.8407, 0.9962], ["S", 0.3242, 0.8402, 0.123], ["Mo", 0.8247, 0.5084, 0.0595], ["S", 0.4907, 0.1733, 0.9959], ["S", 0.4906, 0.1735, 0.1232], ["Mo", 0.9912, 0.8408, 0.0599], ["S", 0.6577, 0.5084, 0.9962], ["S", 0.6579, 0.5067, 0.1233], ["Mo", 0.992, 0.3405, 0.0598], ["S", 0.6576, 0.0062, 0.996], ["S", 0.657, 0.0066, 0.1234], ["O", 0.8046, 0.1146, 0.4228], ["O", 0.7383, 0.7456, 0.7008], ["O", 0.923, 0.4628, 0.7544], ["Hf", 0.6596, 0.001, 0.7413], ["Sc", 0.4711, 0.6621, 0.8326], ["Hf", 0.9396, 0.9146, 0.6769], ["Hf", 0.0926, 0.0248, 0.3308], ["O", 0.5373, 0.3806, 0.5143], ["O", 0.3586, 0.1573, 0.4698], ["Hf", 0.6996, 0.4783, 0.5876], ["O", 0.9909, 0.7579, 0.6537], ["O", 0.8929, 0.6364, 0.4148], ["O", 0.6412, 0.3422, 0.789], ["Hf", 0.9041, 0.34, 0.5333], ["O", 0.5073, 0.8065, 0.5323], ["Hf", 0.2144, 0.4525, 0.6174], ["O", 0.0015, 0.8683, 0.7488], ["O", 0.532, 0.2868, 0.6198], ["O", 0.393, 0.5485, 0.3408], ["O", 0.9672, 0.3541, 0.2349], ["Hf", 0.3313, 0.3368, 0.4938], ["O", 0.6015, 0.2991, 0.3961], ["Sc", 0.9765, 0.1515, 0.8126], ["Hf", 0.1967, 0.9811, 0.5077], ["O", 0.5742, 0.8965, 0.6684], ["O", 0.0082, 0.8504, 0.4774], ["O", 0.2053, 0.988, 0.3869], ["Hf", 0.3888, 0.1907, 0.388], ["O", 0.8573, 0.0082, 0.7337], ["O", 0.1932, 0.24, 0.4095], ["Hf", 0.3199, 0.7027, 0.4988], ["O", 0.0311, 0.3168, 0.4803], ["O", 0.2963, 0.0758, 0.8146], ["Hf", 0.1063, 0.6836, 0.6161], ["O", 0.612, 0.5938, 0.5983], ["O", 0.6287, 0.1508, 0.6998], ["Hf", 0.2916, 0.8522, 0.3915], ["O", 0.7131, 0.3133, 0.5503], ["O", 0.447, 0.4536, 0.8066], ["Hf", 0.9266, 0.6366, 0.7279], ["Hf", 0.828, 0.8032, 0.4373], ["Hf", 0.6759, 0.4713, 0.4438], ["O", 0.182, 0.2652, 0.7835], ["O", 0.1245, 0.1372, 0.5108], ["Hf", 0.8222, 0.3444, 0.8128], ["Hf", 0.5173, 0.1733, 0.531], ["Sc", 0.6135, 0.3277, 0.7048], ["O", 0.3014, 0.8151, 0.6426], ["O", 0.6091, 0.8262, 0.7852], ["O", 0.3684, 0.6837, 0.8912], ["O", 0.8121, 0.9115, 0.612], ["O", 0.0425, 0.1736, 0.3064], ["Hf", 0.9113, 0.2545, 0.305], ["O", 0.6493, 0.8179, 0.4405], ["Hf", 0.3155, 0.2194, 0.6378], ["Sc", 0.2413, 0.9475, 0.7534], ["O", 0.8564, 0.431, 0.4642], ["Hf", 0.325, 0.4234, 0.737], ["O", 0.4539, 0.0407, 0.3656], ["O", 0.4528, 0.4044, 0.4204], ["O", 0.8649, 0.9741, 0.4956], ["O", 0.8027, 0.6272, 0.7887], ["O", 0.3132, 0.3607, 0.5754], ["Hf", 0.6689, 0.1579, 0.384], ["Hf", 0.9998, 0.5231, 0.391], ["O", 0.7978, 0.4544, 0.8782], ["O", 0.2047, 0.3131, 0.6737], ["O", 0.0486, 0.8778, 0.2788], ["O", 0.1303, 0.7965, 0.5497], ["Hf", 0.6636, 0.9724, 0.4949], ["O", 0.417, 0.9121, 0.7432], ["O", 0.1312, 0.183, 0.885], ["O", 0.6563, 0.6751, 0.8552], ["Hf", 0.2348, 0.3582, 0.3366], ["O", 0.3165, 0.0934, 0.5713], ["O", 0.2973, 0.21, 0.3194], ["O", 0.4407, 0.348, 0.7046], ["Hf", 0.9591, 0.0894, 0.5698], ["O", 0.142, 0.7307, 0.7432], ["O", 0.5295, 0.034, 0.5759], ["O", 0.3201, 0.5908, 0.7728], ["Hf", 0.3094, 0.2426, 0.843], ["Hf", 0.6158, 0.7415, 0.6416], ["O", 0.3565, 0.5352, 0.4777], ["O", 0.1323, 0.5493, 0.6671], ["O", 0.9393, 0.9624, 0.3872], ["O", 0.1335, 0.6969, 0.3506], ["O", 0.9825, 0.3282, 0.8532], ["O", 0.7723, 0.6117, 0.51], ["O", 0.5874, 0.0953, 0.4677], ["O", 0.3983, 0.5988, 0.6689], ["Hf", 0.6322, 0.4814, 0.8439], ["Hf", 0.7938, 0.8131, 0.7926], ["Hf", 0.973, 0.6529, 0.4968], ["O", 0.8336, 0.3522, 0.3531], ["Hf", 0.9953, 0.1464, 0.4432], ["Hf", 0.3039, 0.7096, 0.7144], ["O", 0.1206, 0.6186, 0.4579], ["O", 0.2078, 0.5915, 0.5635], ["O", 0.6712, 0.626, 0.4009], ["Hf", 0.4669, 0.0109, 0.6505], ["O", 0.3028, 0.8886, 0.4726], ["O", 0.3206, 0.0645, 0.6845], ["O", 0.7713, 0.4972, 0.6688], ["O", 0.9019, 0.9653, 0.8419], ["O", 0.0809, 0.3982, 0.358], ["O", 0.2321, 0.4244, 0.2506], ["O", 0.0235, 0.2972, 0.5912], ["O", 0.7233, 0.1005, 0.3147], ["O", 0.9338, 0.5341, 0.5697], ["O", 0.7773, 0.1496, 0.7974], ["O", 0.4814, 0.3342, 0.8893], ["O", 0.3913, 0.7487, 0.4156], ["O", 0.0844, 0.068, 0.6277], ["Hf", 0.4844, 0.6231, 0.4109], ["O", 0.8, 0.1275, 0.5463], ["H", 0.9166, 0.3593, 0.2038], ["H", 0.0553, 0.7952, 0.2869], ["H", 0.2968, 0.5239, 0.2471], ["H", 0.1404, 0.4046, 0.2349], ["H", 0.808, 0.4336, 0.9155], ["H", 0.0635, 0.3916, 0.8741], ["H", 0.0753, 0.0904, 0.9003], ["H", 0.2929, 0.7032, 0.8947]]}, "definitions": "The barrier for holes is the channel's valence edge less the insulator's, and that for electrons is the insulator's conduction edge less the channel's. By our own rule, the glass's valence edge passes over one filled level for every 20 anions, which in oxides usually puts it 0.2 to 0.7 eV under the highest, and with nitrogen can put it further. Its conduction edge passes over up to as many empty levels that are spread over fewer than ten atoms.", "run_times": ["r²SCAN and HSE06 on the channel in our DFT code, 2 runs (3 to 12 atoms): 8 to 30 s each on 16 vCPUs (AMD EPYC, Intel Xeon).", "melt, quench and vibrations of the glass with PET-MAD, 6 runs (106 atoms): 2,211 to 2,326 s each on 4 vCPUs (AMD EPYC).", "r²SCAN relaxation of the glass in our DFT code, 6 runs (106 atoms): 157 to 809 s each on 16 vCPUs (AMD EPYC, Intel Xeon).", "levels of the glass in our DFT code, once with HSE06 and twice with dielectric-dependent PBE0, 6 runs (106 atoms): 526 to 819 s each on 16 vCPUs (AMD EPYC, Intel Xeon).", "melt and quench of the film with PET-MAD, 16 runs (124 atoms): 1,875 to 2,293 s each on 4 vCPUs (AMD EPYC).", "relaxation of the sheet on the film with PET-MAD and D3, 16 runs (160 atoms): 448 to 923 s each on 4 vCPUs (AMD EPYC).", "r²SCAN+rVV10 relaxation of the stack in our DFT code, 16 runs (160 atoms): 98 to 421 s each on 16 vCPUs (AMD EPYC, Intel Xeon)."]}